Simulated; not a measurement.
{"formula": "SrAg2MnV2O8", "space_group": "C2/c", "property": "electronic permittivity and Born charges", "method": {"name": "HSE06 perturbation theory, with the ions held, on the structure from r²SCAN+U (U = 1.7 eV on Mn and 1 eV on V), in its magnetic order", "program": "dft", "known_error": "In our tests of HSE06 on 15 magnetic insulators, beside four in which it gave no value or didn't finish, the electronic permittivity was typically 6% from the measured one, and no crystal's mean error was much over 10%, except in two compounds of Eu, whose values were 20 and 51% too high."}, "notes": ["The indices and the reflectance, at normal incidence, hold well below the gap and above the vibrations, and the polarisability is by Clausius and Mossotti's relation. A single permittivity is a mean over directions, and the single index and the reflectance follow from the mean electronic permittivity. The principal indices are listed lowest first, and the birefringence is their spread.", "Tensors have x along a and y in the plane of a and b, and a Born tensor is that of the atom at its site's listed position, with a row for each direction of the field. An element's sites are numbered in the structure's order.", "The structure's stability wasn't tested in HSE06.", "The remaining notes are on the crystal's structure and ground state.", "In our tests on oxides, the gap in r²SCAN with a U missed measured ones by 0.5 eV on average, and was about as often too wide as too narrow.", "r²SCAN+U can choose the wrong magnetic order, or give one to a crystal that really has none."], "caution": "The crystal's structure or ground state is in some doubt; see the notes after the results.", "values": {"electronic_permittivity": 4.21, "refractive_index": 2.05, "principal_refractive_indices": [2.035, 2.037, 2.082], "birefringence": 0.047, "reflectance_below_the_gap": 0.119, "electronic_polarisability_Å3_per_formula_unit": 23.3, "electronic_permittivity_tensor": [[4.14, 0, 0.01], [0, 4.15, 0], [0.01, 0, 4.33]], "born_charges_e": [{"site": "Ag", "mean": 1.33, "tensor": [[1.23, 0.13, -0.02], [-0.03, 1.3, 0.11], [0.05, 0.2, 1.46]]}, {"site": "Sr", "mean": 2.72, "tensor": [[2.81, 0, -0.11], [0, 2.92, 0], [0.13, 0, 2.44]]}, {"site": "Mn", "mean": 2.93, "tensor": [[3.08, -0.15, 0.08], [0.2, 3.03, 0.45], [-0.02, -0.25, 2.68]]}, {"site": "V", "mean": 3.98, "tensor": [[3.94, 0.13, 0.04], [0.04, 3.95, 0.11], [-0.15, 0.01, 4.06]]}, {"site": "O1", "mean": -2.13, "tensor": [[-2.2, -1.23, 0.17], [-1.12, -2.93, 0.2], [0.25, 0.19, -1.25]]}, {"site": "O2", "mean": -2.04, "tensor": [[-1.51, -0.63, 0.46], [-0.63, -2.56, 0.92], [0.48, 1.02, -2.04]]}, {"site": "O3", "mean": -2.09, "tensor": [[-3.45, 0.33, -0.6], [0.44, -1.45, 0.1], [-0.56, -0.11, -1.39]]}, {"site": "O4", "mean": -1.88, "tensor": [[-0.95, -0.11, -0.03], [-0.13, -1.29, -0.71], [-0.12, -0.83, -3.4]]}]}, "structure": {"cell": {"a": 9.764, "b": 5.605, "c": 13.789, "beta": 90.55}, "sites": [["Ag", "8f", 0.1623, 0.4484, 0.0959], ["Sr", "4e", 0, 0.9169, 0.25], ["Mn", "4a", 0, 0, 0], ["V", "8f", 0.1735, 0.4607, 0.3696], ["O", "8f", 0.0724, 0.2088, 0.3812], ["O", "8f", 0.112, 0.308, 0.9401], ["O", "8f", 0.1589, 0.097, 0.5977], ["O", "8f", 0.1677, 0.4408, 0.7536]], "relaxed_in": "r²SCAN+U (U = 1.7 eV on Mn and 1 eV on V)", "starting_structure": "a measured one from the Crystallography Open Database"}, "ground_state": {"method": "r²SCAN+U", "program": "dft", "energy_above_hull_meV_per_atom": 23, "magnetic_order": "ferromagnetic", "kind_of_order_is_decided_in_this_method": false}, "notes_on_the_results": {"notes": ["The remaining notes are on the crystal's structure and ground state.", "The magnetic order is undecided, since the lowest states are too close to rank with confidence."]}, "run_times": {"this_property": ["HSE06 single point (28 atoms, 16 k-points, spin-polarised): 61 s on 16 vCPUs (AMD EPYC).", "HSE06 DFPT permittivity and Born charges with their ground state (28 atoms, 16 k-points, spin-polarised): 18 min on 32 vCPUs (AMD EPYC).", "Together these used 10 vCPU-hours."]}}